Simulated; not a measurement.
{"formula": "Na4Ga3Ge3O12Br", "space_group": "P-43n", "property": "refractive index and optical absorption", "method": {"name": "r²SCAN by independent particles, moved to HSE06's gap, without excitons, local fields, phonons or spin–orbit coupling", "program": "dft", "known_error": "In our tests on 54 crystals with direct gaps over 1.2 eV, it missed the refractive index measured below the gap by 3% on average, while Abbe numbers were about a quarter too high, and absorption near the edge was often only half the measured."}, "notes": ["The remaining notes are on the crystal's structure and ground state.", "The gap in r²SCAN is typically 20 to 30% too narrow, by our tests."], "caution": "Some of these results are doubtful; see the notes after them.", "values": {"refractive_index_at_long_wavelengths": 1.59, "electronic_permittivity": 2.52, "refractive_index_at_589_nm": 1.61, "abbe_number": 41, "onset_of_direct_absorption_at_1_per_μm_eV": 4.99, "onset_above_band_gap_eV": 0.03, "onset_of_direct_absorption_at_10_per_μm_eV": 5.77, "direct_absorption_at_589_nm_per_μm": 0, "efficiency_of_an_ideal_solar_cell_0.5_μm_thick_by_direct_absorption_percent": 0.0}, "structure": {"cell": {"a": 9.176}, "sites": [["Na", "8e", 0.1768, 0.1768, 0.1768], ["Ga", "6c", 0.25, 0.5, 0], ["Ge", "6d", 0.25, 0, 0.5], ["O", "24i", 0.0787, 0.3604, 0.6467], ["Br", "2a", 0, 0, 0]], "relaxed_in": "r²SCAN", "starting_structure": "a calculated one from the Materials Cloud three-dimensional crystals database, as copied in the data set Massive Atomic Diversity"}, "ground_state": {"method": "r²SCAN", "program": "dft", "energy_above_hull_meV_per_atom": 0, "magnetic_order": "none"}, "notes_on_the_results": {"notes": ["Every transition is moved up by 0.88 eV, which makes the least direct gap 4.95 eV, as in HSE06. That is also its band gap.", "The transition across r²SCAN's least direct gap, at Γ, is allowed: its Kane energy 2|p|²/m is 2.00 eV, as a mean over polarisations. That is summed over the 3 transitions within about 0.03 eV of the lowest.", "Up to 12 eV, the mean ε₂, smoothed by 0.1 eV, has peaks of 1.4 at 6.8 eV, 1.8 at 8.6 eV and 2.5 at 10.4 eV.", "Spin–orbit coupling, which is left out, narrows the least direct gap by 0.14 eV, and may move the onsets by as much.", "The onsets share the error of HSE06's gap. In our tests on crystals other than halides to which it gave 4 to 6 eV, HSE06 missed 14 measured band gaps by 0.4 eV on average, nearly always too narrow, and 28 edges of absorption by as much, either way."]}, "run_times": {"this_property": ["HSE06 single point (46 atoms, 2×2×2 k-mesh): 24 s on 16 vCPUs (AMD EPYC).", "r²SCAN single point with independent-particle optics (46 atoms, 3×3×3 k-mesh, 351 bands, k·p interpolation between the k-points): 2.2 min on 4 vCPUs (AMD EPYC).", "r²SCAN single point with independent-particle optics (46 atoms, 3×3×3 k-mesh, 1 k-point for the optics, 85 empty bands): 79 s on 4 vCPUs (AMD EPYC).", "Together these used 21 vCPU-minutes."]}}